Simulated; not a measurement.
{"property": "binding energies and charge levels of a defect pair", "host": "diamond", "formula": "C", "space_group": "Fd-3m", "defect": "As on a site of C next to an interstitial C", "symbol": "As_C–C_i", "method": "The defects' values and the gaps are calculated by DFT, and not measured. The main ones are the hybrid HSE06's, with r²SCAN's beside them where those were obtained. The program is the DFT code, a plane-wave PAW code, at 420 eV, with one mean-value k-point in each supercell. In every functional the cell is held at r²SCAN's lattice, and the host's sites and the distances between them are r²SCAN's. At each charge r²SCAN relaxed many starts in the small cell (sites, bonds made or broken, spins and random moves), and the best of those in the main cell. HSE06 then relaxed the best few at the charges that might be stable, with further starts where a carrier might settle on one atom. In the main cell the lowest states' energies add r²SCAN's change from that k-point to a 2×2×2 mesh. Charged cells have Kumagai and Oba's correction (Phys. Rev. B 89, 195205), by our own code, with the static permittivity. Band edges are the perfect crystal's in the same functional, a hybrid's from a coarse mesh plus r²SCAN's change to a fine one, and they aren't shifted to the measured gap. As a check of the size, r²SCAN's lowest structures were relaxed again in the large cell. There is no spin–orbit coupling, dispersion term or vibrational energy. Each run's spin is collinear and fixed. Open shells with no net spin were tried only on dangling bonds in a covalent crystal, or where some moments had turned over by themselves. Holes on separate anions were mostly tried only with parallel spins, so their net spin is undecided.", "known_error": "Against 60 measured levels of pairs, most of them in Si and none a deep one in an oxide, this method's HSE06 missed by 0.09 eV on average and by at most 0.42, so close levels or spins may be in the wrong order, and 14 of the 60 came out metastable or at or beyond a band's edge. Against 18 measured binding energies HSE06 missed by 0.21 eV on average and by at most 0.74, nearly always binding too strongly. Other functionals' values weren't checked against measurements. Levels in wide-gap oxides and nitrides are probably less sure, since they move with the share of exact exchange. The large cell moved about 95% of r²SCAN's levels and bindings by 0.09 eV or less, though it tends to move a layered host's further. Searching 61 defects again, with three times the random moves, found a lower state in HSE06 for 5 of them, by 0.2 to 0.5 eV, and at 7 of 183 stable charges.", "definitions": "The two parts are nearest neighbours of their kinds of site, and an interstitial lies beside its partner or on an atom beside it. A binding energy is the separate parts' energy less the pair's, so it's positive where they attract. At a fixed charge the parts share it in the cheapest way that their counted states allow, which may leave a hole (h⁺) or an electron (e⁻) to the crystal. At a given Fermi level each has its own stable charge, and electrons come and go at that level. A neutral defect is the lowest of its neutral state and its charged ones with their carriers given to the crystal, at the band's edge or self-trapped. Each charge has the lowest sites, shape and spin that were found for it, so a level may join states on unlike sites. Levels are thermodynamic. Stable charges, structures and unlabelled values are HSE06's. A level at or just beyond an edge is of a localised state, and may lie inside the real gap, above all where HSE06's is too narrow. Another functional's values are for the same charges, from its own valence band, and may lie outside its own gap. They're left out where no such state was obtained in it, or its lowest isn't counted. A state isn't counted if a carrier has over 30% of its weight spread on the far half of the atoms, so shallow, hydrogen-like levels are missing, and such a donor or acceptor shows as charged across the gap. Nor is one in which the host breaks down at an extreme charge, by joining its anions with more holes than the parts bring or by further atoms leaving their sites, though most that have a milder charge's shape do count, as do most pairs with v_O at +2. Such states weren't searched in full. A state's energy is its cell's less the perfect cell's, with its electrons exchanged at the valence band's top and no reservoir for its atoms. Its nearest atoms are in Å from its middle. An atom's moment is the spin in its share of the cell, which can be a neighbour's dangling bond's. A small v is a vacancy.", "notes_with_values_in_HSE06_unless_they_name_another_method": ["Some of these results are doubtful; see the notes after them."], "band_gap_eV": {"HSE06": 5.3, "r2SCAN": 4.36}, "binding_energies": {"at_fixed_charge": [{"reaction": "As_C(+1) + C_i(+1) → As_C–C_i(+2)", "binding_eV": {"HSE06": 0.33, "r2SCAN": 0.39, "r2SCAN_in_the_large_cell": 0.44}}, {"reaction": "As_C(+1) + C_i(0) → As_C–C_i(+1)", "binding_eV": {"HSE06": 1.37, "r2SCAN": 1.38, "r2SCAN_in_the_large_cell": 1.44}}, {"reaction": "As_C(+1) + C_i(-1) → As_C–C_i(0)", "binding_eV": {"HSE06": 4.25, "r2SCAN": 4.12, "r2SCAN_in_the_large_cell": 4.16}}, {"reaction": "As_C(0) + C_i(-1) → As_C–C_i(-1)", "binding_eV": {"HSE06": 5.1, "r2SCAN": 4.73, "r2SCAN_in_the_large_cell": 4.7}}], "by_fermi_level_in_HSE06": [{"fermi_level": "the valence band's top", "reaction": "As_C(+1) + C_i(+1) → As_C–C_i(+2)", "binding_eV": {"HSE06": 0.33}}, {"fermi_level": "mid-gap", "reaction": "As_C(+1) + C_i(0) + e⁻ → As_C–C_i(0)", "binding_eV": {"HSE06": 2.68}}, {"fermi_level": "the conduction band's bottom", "reaction": "As_C(0) + C_i(-2) → As_C–C_i(-1) + e⁻", "binding_eV": {"HSE06": 5.06}}], "between_neutral_defects_in_HSE06": {"binding_eV": {"HSE06": 5.12}, "with_their_carriers_in_the_crystal": []}}, "stable_charges_in_HSE06": [2, 1, 0, -1], "charge_transition_levels": [{"transition": "(+2/+1)", "above_valence_band_eV": {"HSE06": 0.06, "r2SCAN": -0.4, "r2SCAN_in_the_large_cell": -0.42}, "below_conduction_band_in_HSE06_eV": 5.24}, {"transition": "(+1/0)", "above_valence_band_eV": {"HSE06": 1.34, "r2SCAN": 0.93, "r2SCAN_in_the_large_cell": 0.92}, "below_conduction_band_in_HSE06_eV": 3.96}, {"transition": "(0/-1)", "above_valence_band_eV": {"HSE06": 4.25, "r2SCAN": 3.72, "r2SCAN_in_the_large_cell": 3.7}, "below_conduction_band_in_HSE06_eV": 1.05}], "parts_alone": {"As_C": {"stable_charges_in_HSE06": [1, 0], "charge_transition_levels": [{"transition": "(+1/0)", "above_valence_band_eV": {"HSE06": 5.09, "r2SCAN": 4.33, "r2SCAN_in_the_large_cell": 4.23}, "below_conduction_band_in_HSE06_eV": 0.21}]}, "C_i": {"stable_charges_in_HSE06": [1, 0, -1, -2], "charge_transition_levels": [{"transition": "(+1/0)", "above_valence_band_eV": {"HSE06": 1.1, "r2SCAN": 0.59, "r2SCAN_in_the_large_cell": 0.58}, "below_conduction_band_in_HSE06_eV": 4.21}, {"transition": "(0/-1)", "above_valence_band_eV": {"HSE06": 4.23, "r2SCAN": 3.67, "r2SCAN_in_the_large_cell": 3.65}, "below_conduction_band_in_HSE06_eV": 1.08}, {"transition": "(-1/-2)", "above_valence_band_eV": {"HSE06": 5.27, "r2SCAN": 4.73, "r2SCAN_in_the_large_cell": 4.67}, "below_conduction_band_in_HSE06_eV": 0.03}]}}, "states": [{"method": "HSE06, with r²SCAN's change to the finer mesh in its energy", "charge": 3, "stable_for_fermi_levels_eV": null, "net_spin_μB": 0, "structure": "One As lies on a 4-fold site of C, with 4 C at 1.78 to 1.83 Å. One C lies 0.68 Å from a 4-fold site of C, with 3 C at 1.30 to 1.39 Å. Those two atoms are 2.71 Å apart. Of the host's other atoms, these have drawn apart: C–C from 1.54 to 2.26 Å and C–C from 1.54 to 2.14 Å.", "energy_eV": {"HSE06": -4840.232}, "of_which_Kumagai_Oba_correction_eV": 3.388}, {"method": "HSE06, with r²SCAN's change to the finer mesh in its energy", "charge": 2, "stable_for_fermi_levels_eV": [0.0, 0.06], "net_spin_μB": 1, "structure": "One As lies on a 4-fold site of C, with 4 C at 1.78 to 1.82 Å. One C lies 0.66 Å from a 4-fold site of C, with 3 C at 1.30 to 1.40 Å. Those two atoms are 2.61 Å apart. Of the host's other atoms, these have drawn apart: C–C from 1.54 to 2.30 Å and C–C from 1.54 to 2.15 Å. Its largest moments, in μB, are 0.58 on C.", "energy_eV": {"HSE06": -4841.59}, "of_which_Kumagai_Oba_correction_eV": 1.704, "nearest_atoms": ["C -0.89 0.33 -0.89", "As 0.89 -0.33 0.89", "C -0.72 -0.95 -0.71", "C -1.80 0.76 -1.81", "C -0.01 0.96 -0.02", "C 1.98 -1.36 -0.07", "C -0.07 -1.36 1.98", "C 1.95 0.68 1.95", "C -0.81 1.56 -2.66", "C -2.66 1.56 -0.80"]}, {"method": "HSE06, with r²SCAN's change to the finer mesh in its energy", "charge": 1, "stable_for_fermi_levels_eV": [0.06, 1.34], "net_spin_μB": 0, "structure": "One As lies on a 4-fold site of C, with 4 C at 1.78 to 1.81 Å. One C lies 0.67 Å from a 4-fold site of C, with 3 C at 1.31 to 1.39 Å. Those two atoms are 2.58 Å apart. Of the host's other atoms, these have drawn apart: C–C from 1.54 to 2.31 Å and C–C from 1.54 to 2.17 Å. Its largest moments, in μB, are 0.64 on C and -0.56 on C. With opposed moments it may be a broken-symmetry stand-in, in which case the true spin state and the gaps to other spins may differ.", "energy_eV": {"HSE06": -4841.53}, "of_which_Kumagai_Oba_correction_eV": 0.547, "nearest_atoms": ["C -0.88 0.33 -0.88", "As 0.88 -0.33 0.88", "C -0.72 -0.95 -0.72", "C -1.80 0.78 -1.80", "C 0.00 0.97 -0.01", "C -0.07 -1.37 1.98", "C 1.98 -1.37 -0.07", "C 1.95 0.67 1.95"], "next_state_found": {"method": "HSE06, with r²SCAN's change to the finer mesh in its energy", "higher_by_eV": {"HSE06": 0.01}, "net_spin_μB": 2, "structure": "One As lies on a 4-fold site of C, with 5 C at 1.78 to 2.34 Å. One C lies 0.67 Å from a 4-fold site of C, with 3 C at 1.31 to 1.39 Å. Those two atoms are 2.58 Å apart. Of the host's other atoms, these have drawn apart: C–C from 1.54 to 2.32 Å and C–C from 1.54 to 2.17 Å. Its largest moments, in μB, are 0.65 on C and 0.58 on C."}}, {"method": "HSE06, with r²SCAN's change to the finer mesh in its energy", "charge": 0, "stable_for_fermi_levels_eV": [1.34, 4.25], "net_spin_μB": 1, "structure": "One As lies on a 4-fold site of C, with 5 C at 1.79 to 2.01 Å. One C lies 0.68 Å from a 4-fold site of C, with 3 C at 1.33 to 1.40 Å. Those two atoms are 2.41 Å apart. Of the host's other atoms, these have drawn apart: C–C from 1.54 to 2.39 Å and C–C from 1.54 to 2.16 Å. Its largest moments, in μB, are 0.65 on C.", "energy_eV": {"HSE06": -4840.185}, "of_which_Kumagai_Oba_correction_eV": 0, "nearest_atoms": ["C -0.81 0.36 -0.81", "As 0.81 -0.36 0.81", "C -0.55 -0.92 -0.55", "C -1.74 0.78 -1.74", "C 0.04 1.07 0.04", "C -0.03 -1.36 2.04", "C 2.04 -1.36 -0.03", "C 1.96 0.65 1.96"], "next_state_found": {"method": "HSE06", "higher_by_eV": {"HSE06": 1.64}, "net_spin_μB": 1, "structure": "One As lies on a 4-fold site of C, with 5 C at 1.79 to 2.01 Å. One C lies 0.74 Å from a 4-fold site of C, with 4 C at 1.37 to 1.58 Å. Those two atoms are 2.42 Å apart. Of the host's other atoms, these have drawn apart: C–C from 1.54 to 2.40 Å, C–C from 1.54 to 2.39 Å and C–C from 1.54 to 2.17 Å. Its largest moments, in μB, are 0.66 on C."}}, {"method": "HSE06, with r²SCAN's change to the finer mesh in its energy", "charge": -1, "stable_for_fermi_levels_eV": [4.25, 5.3], "net_spin_μB": 0, "structure": "One As lies 0.32 Å from a 4-fold site of C, with 5 C at 1.79 to 1.98 Å. One C lies 0.68 Å from a 4-fold site of C, with 3 C at 1.33 to 1.38 Å. Those two atoms are 2.37 Å apart. Of the host's other atoms, these have drawn apart: C–C from 1.54 to 2.38 Å and C–C from 1.54 to 2.16 Å.", "energy_eV": {"HSE06": -4835.934}, "of_which_Kumagai_Oba_correction_eV": 0.069, "nearest_atoms": ["As 0.80 -0.36 0.80", "C -0.80 0.36 -0.80", "C -0.54 -0.92 -0.55", "C -1.72 0.78 -1.72", "C 0.04 1.07 0.04", "C -0.01 -1.36 2.05", "C 2.05 -1.36 -0.01", "C 1.97 0.65 1.97"], "next_state_found": {"method": "HSE06", "higher_by_eV": {"HSE06": 0.34}, "net_spin_μB": 0, "structure": "One As lies on a 4-fold site of C, with 5 C at 1.79 to 2.00 Å. One C lies 0.74 Å from a 4-fold site of C, with 4 C at 1.37 to 1.60 Å. Those two atoms are 2.41 Å apart. Of the host's other atoms, these have drawn apart: C–C from 1.54 to 2.32 Å, C–C from 1.54 to 2.39 Å and C–C from 1.54 to 2.17 Å."}}], "search": {"charges_tried": [-3, -2, -1, 0, 1, 2, 3], "r2SCAN_relaxations_in_the_small_cell": 414, "r2SCAN_relaxations_in_the_main_cell": 30, "HSE06_relaxations": 17}, "host_crystal": {"lattice": "relaxed in r²SCAN", "primitive_cell_Å": ["0.0000 1.7800 -1.7800", "-1.7800 -1.7800 0.0000", "0.0000 1.7800 1.7800"], "atoms_Å": ["C -1.3350 0.4450 -1.3350", "C -0.4450 1.3350 1.3350"], "static_permittivity_in_r2SCAN_xx_yy_zz": [5.8, 5.8, 5.8], "supercells": {"small": {"atoms": 96, "nearest_image_Å": 8.7}, "main": {"atoms": 216, "nearest_image_Å": 10.7, "matrix": [[-3, 0, 3], [-3, 0, -3], [-3, -6, -3]], "k_point": [0.23, -0.23, -0.25]}, "large": {"atoms": 512, "nearest_image_Å": 14.2}}}, "notes_on_the_results": {"notes_with_values_in_HSE06_unless_they_name_another_method": ["As_C–C_i(+1) has another spin within 0.1 eV, so its spin is undecided.", "C_i(0) has another spin within 0.1 eV, so its spin is undecided."]}, "run_times": ["search of many r²SCAN relaxations, four at a time, in the small cell, 12 runs (96 to 97 atoms): 387 to 990 s each on 16 vCPUs (AMD EPYC).", "r²SCAN relaxation, in the main cell, 31 runs: 29 to 108 s each on 8 vCPUs (AMD EPYC).", "HSE06 band edges, in the primitive cell (2 atoms): 8 s on 32 vCPUs (AMD EPYC).", "r²SCAN band edges, in the primitive cell, 2 runs (2 atoms): 6 to 27 s each on 32 vCPUs (AMD EPYC).", "HSE06 relaxation, in the main cell, 18 runs: 4 to 11 s each on one H100.", "r²SCAN single point, in the main cell on 2×2×2 k-points, 17 runs: 36 to 112 s each on 16 vCPUs (AMD EPYC).", "r²SCAN single point, in the main cell, 6 runs: 24 to 55 s each on 8 vCPUs (AMD EPYC, Intel Xeon).", "r²SCAN relaxation, in the large cell: 44 s on 32 vCPUs (AMD EPYC).", "r²SCAN relaxation, in the large cell, 4 runs: 6 to 9 s each on one H100."]}